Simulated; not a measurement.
{"formula": "MnFeTe2", "space_group": "P-4m2", "property": "phonon spectrum", "method": {"name": "harmonic phonons by finite displacements in r²SCAN+rVV10", "program": "Our DFT code for the forces and phonopy 4.13 for the interpolation, with our own scripts for the force constants and sums", "known_error": "In our tests of r²SCAN, 11 of 136 crystals with a measured structure had an imaginary mode, and in 7 crystals whose lowest mode was at 20i to 73i cm⁻¹, VASP's lay within 9 cm⁻¹ of it."}, "notes": ["The force constants are from frozen waves at 6 distinct wavevectors, on a superlattice that is at least 8 Å across.", "Its magnetic state has less symmetry than its space group, as has any distortion that comes with it, which can split modes, and where it makes two kinds of one named point, the softer is listed.", "The LO–TO splitting is from Born charges and ε∞ found by perturbation theory in our DFT code with PBEsol+U, on the crystal as relaxed in PBEsol+U, with a U of 3.5 eV on Fe and 3.9 eV on Mn, so the longitudinal modes and the highest frequency are less sure than the rest.", "The optical frequencies at Γ are without the shift of the longitudinal modes.", "The zone's boundary is listed only where a wave doubles the cell.", "The dispersion's lines are in the reciprocal axes of the conventional cell, and run from Γ up to the wave that doubles the primitive cell. A point with * is interpolated, which is least sure for the lowest branches, and can make a real mode imaginary. At ζ = 0 the longitudinal modes have their shift for that direction. On a superlattice under 10 Å across, a low mode with * can be off by half or more, as one was in our test of HfVGe. The moments make some equivalent directions unlike. Each line is only one of those, and its indices don't say which.", "A negative frequency is an imaginary one.", "The values leave out spin–orbit coupling.", "The remaining notes are on the crystal's structure and ground state.", "r²SCAN's large moments can open a gap in a chalcogenide or pnictide of Fe, Co or Ni that is really a metal, as FeSe is, though a real gap may also be over twice as wide.", "r²SCAN+rVV10 can choose the wrong magnetic order, or give one to a crystal that really has none."], "caution": "Some of these results are doubtful; see the notes after them.", "values": {"has_imaginary_modes": true, "most_imaginary_frequency_cm-1": -22, "most_imaginary_at": "Z", "highest_frequency_cm-1": 248, "optical_frequencies_at_gamma_cm-1": [-17, 77, 140, 161, 170, 174, 175, 200, 245], "highest_longitudinal_frequency_at_gamma_cm-1": 248, "frequencies_at_zone_boundary_cm-1": {"Z": [-22, 24, 29, 39, 72, 135, 160, 170, 174, 176, 200, 246], "R": [45, 54, 57, 60, 104, 121, 163, 168, 181, 202, 223, 223], "M": [50, 53, 66, 82, 114, 129, 136, 154, 181, 189, 207, 222], "A": [53, 54, 73, 80, 111, 127, 135, 154, 181, 189, 207, 221], "X": [54, 58, 60, 64, 100, 117, 162, 167, 181, 203, 221, 222]}, "dispersion_cm-1": {"(ζ, 0, 0)": {"ζ = 0": [0, 0, 0, 10, 78, 140, 161, 172, 174, 191, 208, 245], "ζ = 1/12*": [-10, 17, 20, 27, 79, 139, 163, 171, 175, 192, 208, 244], "ζ = 1/8*": [-5, 24, 29, 36, 79, 138, 165, 169, 176, 192, 208, 243], "ζ = 1/4*": [27, 40, 51, 58, 83, 131, 162, 172, 181, 191, 211, 236], "ζ = 3/8*": [44, 52, 61, 64, 93, 123, 160, 172, 181, 198, 216, 229], "ζ = 1/2": [54, 58, 60, 64, 100, 117, 162, 167, 181, 203, 221, 222]}, "(ζ, ζ, 0)": {"ζ = 0": [0, 0, 0, 21, 77, 140, 162, 174, 175, 196, 200, 245], "ζ = 1/24*": [-7, 16, 16, 29, 77, 140, 163, 168, 181, 197, 200, 245], "ζ = 1/8*": [21, 33, 43, 58, 75, 135, 152, 171, 187, 199, 206, 241], "ζ = 1/4*": [42, 54, 72, 72, 84, 125, 137, 175, 186, 202, 216, 232], "ζ = 3/8*": [48, 63, 73, 79, 105, 118, 145, 163, 184, 199, 204, 225], "ζ = 1/2": [50, 53, 66, 82, 114, 129, 136, 154, 181, 189, 207, 222]}, "(0, 0, ζ)": {"ζ = 0": [-17, 0, 0, 0, 77, 140, 161, 170, 175, 175, 200, 248], "ζ = 1/8*": [-19, 10, 12, 14, 77, 139, 160, 170, 175, 175, 200, 248], "ζ = 1/4*": [-21, 18, 20, 27, 75, 138, 160, 170, 174, 175, 200, 247], "ζ = 3/8*": [-22, 23, 26, 35, 73, 136, 160, 170, 174, 176, 200, 246], "ζ = 1/2": [-22, 24, 29, 39, 72, 135, 160, 170, 174, 176, 200, 246]}}, "density_of_states": {"bin_width_cm-1": 20, "percent_of_modes": [1, 5, 15, 12, 5, 5, 7, 7, 12, 12, 11, 7, 1], "percent_imaginary": 0.4}, "mean_frequency_cm-1": null, "zero_point_energy_meV_per_atom": null, "vibrational_entropy_J_per_K_mol_atoms": null, "isochoric_heat_capacity_J_per_K_mol_atoms": null}, "structure": {"cell": {"a": 4.12, "c": 6.298}, "sites": [["Mn", "1a", 0, 0, 0], ["Fe", "1b", 0.5, 0.5, 0], ["Te", "2g", 0, 0.5, 0.2716]], "relaxed_in": "r²SCAN+rVV10", "starting_structure": "a calculated one from the Alexandria database"}, "ground_state": {"method": "r²SCAN+rVV10", "program": "our DFT code", "energy_above_hull_meV_per_atom": 71, "magnetic_order": "antiferromagnetic", "kind_of_order_is_decided_in_this_method": false}, "notes_on_the_results": {"notes": ["There are imaginary modes at 2 of the 6 wavevectors that were calculated. The lowest calculated mode is 22i cm⁻¹ at Z. It has 52% of its kinetic energy on Te, 34% on Mn and 14% on Fe, and moves the atoms mostly perpendicular to c. Mn moves furthest. So the crystal would probably distort at 0 K, unless zero-point motion prevents it. Heat can make such a structure stable, which harmonic phonons can't show.", "The sums over the modes don't count as values, since they need every mode to be real. With every imaginary mode, which is 0.4% of all, taken as a real one of the same size, the sums over the zone give a mean frequency of 131 cm⁻¹, a zero-point energy of 24.3 meV per atom, and at 298 K an entropy of 41.3 and a heat capacity of 23.9 J/(K·mol of atoms).", "The forces are those of its calculated antiferromagnetic order at 0 K.", "The remaining notes are on the crystal's structure and ground state.", "The magnetic order is undecided, since the states that were compared may fill their orbitals differently.", "In its magnetic order, a distortion strains the crystal by up to 2.7%, which is averaged out in the structure that is given."]}, "run_times": {"this_property": ["Our DFT code, r²SCAN+rVV10 single point, 33 runs (spin-polarised): from 16 s (8 atoms, 256 k-points) to 1.7 min (16 atoms, 128 k-points) on 16 vCPUs, summing to 31 min.", "Our DFT code, PBEsol+U single point, 4 runs (8 atoms, spin-polarised): from 7 s (32 k-points, light settings) to 20 s (48 k-points) on 4 vCPUs (Intel Xeon), summing to 59 s.", "Our DFT code, PBEsol+U search for the lowest filling of the orbitals, 2 runs (8 atoms, 16 k-points, spin-polarised, light settings): 18 to 33 s each on 4 vCPUs (Intel Xeon).", "Our DFT code, PBEsol+U relaxation (8 atoms, 96 k-points, spin-polarised, 8 steps): 79 s on 4 vCPUs (Intel Xeon).", "Our DFT code, PBEsol+U relaxation (8 atoms, 200 k-points, spin-polarised, 2 steps): 16 s on 16 vCPUs (Intel Xeon).", "Our DFT code, PBEsol+U single point with band energies (8 atoms, 200 k-points, bands at 78 k-points, spin-polarised): 12 s on 16 vCPUs (AMD EPYC).", "Our DFT code, PBEsol+U single point with band energies, 2 runs (8 atoms, 200 k-points, spin-polarised): 75 s (bands at 50 k-points) and 76 s (bands at 48 k-points) on 4 vCPUs (Intel Xeon).", "Our DFT code, PBEsol+U DFPT permittivity and Born charges with their ground state (8 atoms, 96 k-points, further k-points of its own for the field's response, spin-polarised): 82 s on 16 vCPUs (Intel Xeon).", "phonopy, phonon spectrum and thermal properties from given force constants (4 atoms): 2 s on 4 vCPUs (AMD EPYC).", "phonopy, phonon density of states from given force constants (4 atoms): 2 s on 4 vCPUs (AMD EPYC).", "phonopy, phonon dispersion from given force constants (4 atoms): 2 s on 4 vCPUs (AMD EPYC).", "Together these used 9.1 vCPU-hours."]}}